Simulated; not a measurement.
{"formula": "Ca2Mg5Si8O22(OH)2", "space_group": "C2/m", "property": "the electronic and static permittivities, Born charges and optical vibrations at Γ", "method": {"name": "the dielectric response, starting from the crystal as relaxed in PBE0", "program": "our DFT code", "run_in": "PBE0", "as_run": ["Our DFT code calculated the response to a field and the vibrations at Γ by perturbation theory in PBE0, for the relaxed crystal. The force constants come from a coarser k-mesh than usual, and are corrected by the change that r²SCAN shows between the two."], "by_quantity": ["birefringence: PBE0, of the electrons alone, at long wavelengths; in size", "refractive index: PBE0, of the electrons alone, at long wavelengths"], "in_general": "Perturbation theory gives the electronic permittivity and, except in most magnets, the Born charges. Where it can't take the ground state's functional, another stands in. Harmonic vibrations give the ions' part. Against measurements, r²SCAN's electronic permittivity was typically 5% off (HSE06's 2%), at worst 31% high or 66% low, and the top frequency 3%. Across 120 crystals, r²SCAN's static permittivity was typically 4% off below 20, and 21% above. Our DFT code gives the electrons' response and force constants. A repeat uses VASP. Our own scripts take slopes where runs give only forces or Berry phases, impose symmetry and sum rules, find the modes, and apply Gonze and Lee's formulas."}, "notes": ["Our DFT code calculated the response to a field and the vibrations at Γ by perturbation theory in PBE0, for the relaxed crystal. The force constants come from a coarser k-mesh than usual, and are corrected by the change that r²SCAN shows between the two."], "values": {"electronic_permittivity": 2.56, "static_permittivity": 6.6, "refractive_index": 1.599, "birefringence": 0.029, "lowest_optical_vibration_at_Γ_in_cm⁻¹": 76, "highest_vibration_at_Γ_without_the_longitudinal_shift_in_cm⁻¹": 3897, "highest_vibration_at_Γ_with_the_longitudinal_shift_in_cm⁻¹": 3897}, "structure": {"cell": {"a": 9.901, "b": 18.061, "c": 5.288, "beta": 104.44}, "sites": [["Ca", "4g", 0, 0.2779, 0], ["Mg", "2c", 0, 0, 0.5], ["Mg", "4g", 0, 0.088, 0], ["Mg", "4h", 0, 0.1771, 0.5], ["H", "4i", 0.2083, 0, 0.2643], ["Si", "8j", 0.213, 0.3287, 0.6982], ["Si", "8j", 0.2226, 0.4157, 0.2063], ["O", "4i", 0.1086, 0, 0.2145], ["O", "4i", 0.3331, 0, 0.7902], ["O", "8j", 0.1103, 0.0865, 0.7167], ["O", "8j", 0.1186, 0.1721, 0.2232], ["O", "8j", 0.1336, 0.2527, 0.7071], ["O", "8j", 0.1567, 0.3665, 0.4052], ["O", "8j", 0.1589, 0.3809, 0.9157]], "relaxed_in": "PBE0", "starting_structure": "a measured one from the Crystallography Open Database"}, "notes_on_the_results": {"notes": ["Electronic permittivity ε∞, with the ions held: 2.56 along b, and from 2.51 to 2.60 in the plane of a and c, with a mean of 2.56. Well below the gap and above the vibrations, the mean gives a refractive index of 1.599, and the birefringence is 0.029.", "Born charges in e, as means over directions, with their range over an element's sites: Ca +2.39, Mg +2.03 to +2.11, H +0.38, Si +3.13 to +3.26, O −1.79 to −1.37.", "Static permittivity, with the ions free and the cell held: 6.37 along b, and from 5.97 to 7.38 in the plane of a and c, with a mean of 6.57. Of the 4.02 that the ions add to the mean, 0.62 comes from the vibration at 452 cm⁻¹ (kinetic energy 66% O and 23% Si), 0.43 from that at 455 cm⁻¹ (64% O and 26% Si) and 0.41 from that at 129 cm⁻¹ (57% Ca and 36% O). The polar vibrations' mean frequency, weighted by what each adds and taken over inverse squares, is 257 cm⁻¹.", "Optical vibrations at Γ, without the longitudinal shift, run from 76 to 3897 cm⁻¹, and number 120. The lowest one's kinetic energy is 46% O, 26% Ca and 24% Si, and the highest one's 94% H. With the field that a long polar wave brings, the highest frequency in any direction is 3897 cm⁻¹."]}, "run_times": {"this_calculation": ["Our DFT code, PBE0 DFPT Γ-point phonons with their ground state (41 atoms, 12 k-points): 62 min on 32 vCPUs (AMD EPYC).", "Our DFT code, r²SCAN DFPT Γ-point phonons with their ground state, 2 runs (41 atoms): 75 s (12 k-points) and 77 s (24 k-points) on 16 vCPUs.", "Our DFT code, PBE0 single point (41 atoms, 9 k-points): 22 s on 16 vCPUs (AMD EPYC).", "Our DFT code, PBE0 DFPT permittivity and Born charges with their ground state (41 atoms, 9 k-points): 11 min on 16 vCPUs (Intel Xeon).", "Together these used 37 vCPU-hours."]}}